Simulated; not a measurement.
{"formula": "Rb2NaTl3Br6", "space_group": "C2/m", "property": "refractive index and optical absorption", "method": {"name": "r²SCAN+rVV10 by independent particles, moved to HSE06's gap, without excitons, local fields, phonons or spin–orbit coupling", "program": "dft", "known_error": "In our tests on 54 crystals with direct gaps over 1.2 eV, it missed the refractive index measured below the gap by 3% on average, while Abbe numbers were about a quarter too high, and absorption near the edge was often only half the measured."}, "notes": ["If p, d or f levels of Tl form a band edge, spin–orbit coupling mixes them, which can shrink the spread between polarisations.", "The onsets share the error of HSE06's gap. In our tests on ten halides of Tl or Pb, HSE06 without spin–orbit coupling missed the measured gap by 0.3 eV on average, either way.", "In our tests on five halides of Tl or Pb, HSE06's gap with the coupling was 0.4 to 1.0 eV narrower than the measured one.", "Coordinates of k are in the reciprocal axes of the conventional cell.", "The remaining notes are on the crystal's structure and ground state.", "Without spin–orbit coupling, the gap in r²SCAN+rVV10 of a halide of Tl or Pb is typically about 10% too narrow.", "With spin–orbit coupling a gap in r²SCAN+rVV10 is usually too narrow, so it needn't be nearer the real one than the gap without."], "caution": "Some of these results are doubtful; see the notes after them.", "structure": {"cell": {"a": 8.097, "b": 13.85, "c": 8.042, "beta": 109.27}, "sites": [["Rb", "4g", 0, 0.3364, 0], ["Na", "2a", 0, 0, 0], ["Tl", "2d", 0, 0.5, 0.5], ["Tl", "4h", 0, 0.1738, 0.5], ["Br", "4i", 0.2215, 0, 0.744], ["Br", "8j", 0.2282, 0.1515, 0.2348]], "relaxed_in": "r²SCAN+rVV10", "starting_structure": "a calculated one from the Alexandria database"}, "values": {"refractive_index_at_long_wavelengths": 1.9, "electronic_permittivity": 3.6, "refractive_index_at_589_nm": 1.96, "birefringence_at_long_wavelengths": 0.008, "birefringence_at_589_nm": 0.01, "abbe_number": 21, "onset_of_direct_absorption_at_1_per_μm_eV": 4.17, "onset_above_band_gap_eV": 0.17, "onset_of_direct_absorption_at_10_per_μm_eV": 4.85, "direct_absorption_at_589_nm_per_μm": 0, "efficiency_of_an_ideal_solar_cell_0.5_μm_thick_by_direct_absorption_percent": 0.0}, "ground_state": {"method": "r²SCAN+rVV10", "program": "dft", "energy_above_hull_meV_per_atom": 34, "magnetic_order": "none"}, "notes_on_the_results": {"notes": ["Every transition is moved up by 0.52 eV, which makes the least direct gap 4.00 eV, as in HSE06. That is also its band gap.", "The transition across r²SCAN+rVV10's least direct gap, at the zone-boundary point k = (0, 0, 0.5), is allowed: its Kane energy 2|p|²/m is 1.33 eV, as a mean over polarisations.", "Some polarisation reaches 1 per μm at 4.02 eV, and at 4.65 eV all of them do, a spread of 0.62 eV. The first polarisation lies perpendicular to the ab plane and the last along b, 90° apart.", "Up to 11 eV, the mean ε₂, smoothed by 0.1 eV, has 5 peaks, of which the lowest in energy and the most prominent are 6.5 at 5.8 eV, 6.3 at 6.5 eV, 4.9 at 7.4 eV and 3.0 at 8.8 eV.", "Spin–orbit coupling, which is left out, narrows the least direct gap by 0.21 eV, and may move the onsets by as much."]}, "run_times": {"this_property": ["HSE06 single point with band energies (12 atoms, 18 k-points, bands at 7 k-points): 24 s on 16 vCPUs (Intel Xeon).", "r²SCAN+rVV10 single point with independent-particle optics (12 atoms, 36 k-points, 127 bands, k·p interpolation between the k-points): 2.3 min on 4 vCPUs (Intel Xeon).", "r²SCAN+rVV10 single point with independent-particle optics (12 atoms, 36 k-points, 1 k-point for the optics, 30 empty bands): 70 s on 4 vCPUs (Intel Xeon).", "Together these used 20 vCPU-minutes."]}}